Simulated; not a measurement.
{"formula": "CuCrS2", "space_group": "P3m1", "property": "orbital make-up of the electronic states", "method": {"name": "r²SCAN, with Löwdin's projections of the states", "program": "our DFT code", "known_error": "In our tests on 61 crystals, our DFT code and VASP agreed within 0.05 eV on a centre and 1 point on a share nine times in ten, but another choice of orbitals often changes a share by 10 to 60% of itself, and typically moves a centre by 0.1 eV, or by 0.3 for an early metal's d and 0.7 for a metal's p."}, "notes": ["Our DFT code projects the states on free atoms' orbitals, made orthogonal by Löwdin's method, and our own script averages over energy, so counts and shares are approximate.", "A shell's centre is the mean energy of the middle 80% of its filled states, over all its element's atoms, and its marks are the means around their 10% and 90% points. Its count includes its share of the bonds, so a formally empty shell has one too.", "Energies are from the valence-band top, and states are counted down to −12 eV, or −17 for Cr 3d and S 3p. A shell may have gaps between its marks, so its centre is a mean and needn't be a level. Weight in a distant band can pull a mark far out, and the centre too.", "The shares of the highest filled and the lowest empty state are means over any states that are degenerate with them. Those within 0.3 eV can differ, since a flatter band nearby can outweigh that state.", "The rest of the states lies in shells that aren't named, such as most elements' outer s, or in no orbital, as between the atoms. Most metals' empty p shells aren't projected on, so their neighbours' counts and shares take in part of that weight.", "The remaining notes are on the crystal's structure and ground state.", "r²SCAN can choose the wrong magnetic order, or give one to a crystal that really has none."], "caution": "The crystal's structure or ground state is in some doubt; see the notes after the results.", "structure": {"cell": {"a": 3.545, "c": 6.008}, "sites": [["Cu", "1a", 0, 0, 0], ["Cr", "1b", "1/3", "2/3", 0.4276], ["S", "1a", 0, 0, 0.6336], ["S", "1c", "2/3", "1/3", 0.1913]], "relaxed_in": "r²SCAN", "starting_structure": "a calculated one from the Open Quantum Materials Database"}, "values": {"filled_shells": {"Cu 3d": {"electrons_per_atom": 9.7, "centre_eV": -2.06, "lower_mark_eV": -4.1, "upper_mark_eV": -0.9}, "Cr 3d": {"electrons_per_atom": 4.7, "centre_eV": -2.69, "lower_mark_eV": -5.9, "upper_mark_eV": -1.2}, "S 3p": {"electrons_per_atom": 4.8, "centre_eV": -4.06, "lower_mark_eV": -6.1, "upper_mark_eV": -1.1}}, "shares_within_0.3_eV_of_the_valence_band_top_percent": {"S 3p": 52, "Cu 3d": 38, "Cr 3d": 7, "the rest": 3}, "shares_within_0.3_eV_of_the_conduction_band_bottom_percent": {"Cr 3d": 57, "S 3p": 23, "Cu 3d": 3, "the rest": 17}, "shares_of_the_highest_filled_state_percent": {"S 3p": 55, "Cu 3d": 38, "Cr 3d": 3, "the rest": 3}, "shares_of_the_lowest_empty_state_percent": {"Cr 3d": 64, "S 3p": 15, "Cu 3d": 1, "the rest": 21}}, "ground_state": {"method": "r²SCAN", "program": "our DFT code", "energy_above_hull_meV_per_atom": 37, "magnetic_order": "antiferromagnetic"}, "notes_on_the_results": {"notes": ["The remaining notes are on the crystal's structure and ground state.", "Another structure of this formula, a measured one (COD 9012113) in space group R3m, lies 27 meV per atom below the crystal.", "Without a U, the gap in r²SCAN of a compound with moments on an open d shell can be several times too narrow."]}, "run_times": {"this_property": ["Our DFT code, r²SCAN single point with density of states (8 atoms, 300 k-points, 1,620-point k-mesh for the density of states, spin-polarised): 27 s on 16 vCPUs (Intel Xeon)."]}}